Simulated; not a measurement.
{"formula": "ScV2O6", "space_group": "Cm", "property": "Bader charges", "method": {"name": "r²SCAN+U (U = 1 eV on V), with Bader's analysis of the density", "program": "our DFT code", "known_error": "In our tests on over 100 crystals, our DFT code's and VASP's mean charges of an element differed by 0.01 e in the median, and by about 0.3 e at most, in perchlorates, where our DFT code's match a calculation with all the electrons."}, "notes": ["Sites are numbered by element in the order of the structure's list, and are given only where an element's atoms differ by 0.05 e or more.", "A Bader charge is not an oxidation state: in a salt it's usually smaller, and in an alloy it also counts how the atoms share the space.", "Our own script averages the atoms' charges, and gives any maximum of the density on a bond between two like atoms of a non-metal or metalloid to those atoms.", "The remaining notes are on the crystal's structure and ground state.", "r²SCAN+U can choose the wrong magnetic order, or give one to a crystal that really has none.", "A U can give moments to a compound with one d electron that really has none, as it does the metal SrVO₃, and VO₂, whose ions really pair."], "caution": "The crystal's structure or ground state is in some doubt; see the notes after the results.", "values": {"mean_charges_e": {"Sc": 2.18, "V": 2.25, "O": -1.11}, "charges_of_unlike_sites_e": {"V1": 2.34, "V2": 2.16, "O1": -0.96, "O2": -1.18, "O3": -1.1, "O4": -1.24, "O5": -1.14, "O6": -1.05}, "mean_basin_volumes_Å3": {"Sc": 8.9, "V": 7.5, "O": 15.6}}, "structure": {"cell": {"a": 10.081, "b": 3.49, "c": 6.942, "beta": 100.02}, "sites": [["Sc", "2a", 0, 0, 0], ["V", "2a", 0.2388, 0, 0.6653], ["V", "2a", 0.7427, 0, 0.3027], ["O", "2a", 0.0961, 0, 0.7479], ["O", "2a", 0.196, 0, 0.3746], ["O", "2a", 0.3691, 0, 0.8595], ["O", "2a", 0.6008, 0, 0.0916], ["O", "2a", 0.7717, 0, 0.5945], ["O", "2a", 0.8867, 0, 0.2185]], "relaxed_in": "r²SCAN+U (U = 1 eV on V)", "starting_structure": "a calculated one from the Alexandria database"}, "ground_state": {"method": "r²SCAN+U", "program": "our DFT code", "energy_above_hull_meV_per_atom": 54, "magnetic_order": "ferromagnetic", "kind_of_order_is_decided_in_this_method": false}, "notes_on_the_results": {"notes": ["The basins leave out 2% of the cell, where the density is under 0.001 electrons per bohr³.", "The remaining notes are on the crystal's structure and ground state.", "The magnetic order is undecided, since the lowest states are too close to rank with confidence."]}, "run_times": {"this_property": ["Our DFT code, r²SCAN+U single point with Bader charges (9 atoms, 384 k-points, spin-polarised): 12 s on 16 vCPUs (AMD EPYC)."]}}